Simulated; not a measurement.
{"formula": "C13H11NNiO6", "space_group": "P-1", "property": "Bader charges", "method": {"name": "r²SCAN+rVV10, with Bader's analysis of the density", "program": "our DFT code", "known_error": "In our tests on over 100 crystals, our DFT code's and VASP's mean charges of an element differed by 0.01 e in the median, and by about 0.3 e at most, in perchlorates, where our DFT code's match a calculation with all the electrons."}, "notes": ["Sites are numbered by element in the order of the structure's list, and are given only where an element's atoms differ by 0.05 e or more.", "A Bader charge is not an oxidation state: in a salt it's usually smaller, and in an alloy it also counts how the atoms share the space.", "Our own script averages the atoms' charges, and gives any maximum of the density on a bond between two like atoms of a non-metal or metalloid to those atoms.", "The remaining notes are on the crystal's structure and ground state.", "Without a U, the gap in r²SCAN+rVV10 of a compound with moments on an open d shell can be several times too narrow.", "r²SCAN+rVV10 can choose the wrong magnetic order, or give one to a crystal that really has none."], "values": {"mean_charges_e": {"N": -1.31, "H": 0.28, "Ni": 1.36, "C": 0.33, "O": -1.25}, "charges_of_unlike_sites_e": {"H1": 0.08, "H2": 0.09, "H3": 0.59, "H4": 0.63, "H5": 0.08, "H6": 0.09, "H7": 0.09, "H8": 0.1, "H9": 0.65, "H10": 0.64, "H11": 0.08, "C1": -0.03, "C2": -0.04, "C3": 0.53, "C4": 1.72, "C5": 0.57, "C6": 0.02, "C7": -0.03, "C8": -0.03, "C9": -0.04, "C10": 1.72, "C11": -0.01, "C12": -0.03, "C13": -0.04, "O1": -1.28, "O2": -1.24, "O3": -1.25, "O4": -1.2, "O5": -1.24, "O6": -1.27}, "mean_basin_volumes_Å3": {"N": 13.3, "H": 4.7, "Ni": 8.8, "C": 9.3, "O": 15.7}}, "structure": {"cell": {"a": 6.955, "b": 9.358, "c": 10.19, "alpha": 111.49, "beta": 101.48, "gamma": 95.69}, "sites": [["N", "2i", 0.0016, 0.1838, 0.4177], ["H", "2i", 0.0716, 0.5538, 0.7683], ["H", "2i", 0.0812, 0.4015, 0.964], ["H", "2i", 0.153, 0.822, 0.295], ["H", "2i", 0.2358, 0.9101, 0.9687], ["H", "2i", 0.2664, 0.5684, 0.4039], ["H", "2i", 0.2599, 0.6719, 0.0256], ["H", "2i", 0.2996, 0.8112, 0.6255], ["H", "2i", 0.302, 0.188, 0.4823], ["H", "2i", 0.3112, 0.9131, 0.2486], ["H", "2i", 0.3655, 0.9664, 0.8755], ["H", "2i", 0.4595, 0.6485, 0.7192], ["Ni", "2i", 0.0153, 0.9852, 0.7824], ["C", "2i", 0.0509, 0.4483, 0.671], ["C", "2i", 0.1366, 0.6191, 0.4249], ["C", "2i", 0.1559, 0.7528, 0.549], ["C", "2i", 0.1655, 0.2134, 0.0972], ["C", "2i", 0.1803, 0.2458, 0.5121], ["C", "2i", 0.2121, 0.3757, 0.6424], ["C", "2i", 0.2201, 0.4518, 0.0474], ["C", "2i", 0.2957, 0.3632, 0.1221], ["C", "2i", 0.3206, 0.6006, 0.0808], ["C", "2i", 0.39, 0.182, 0.7991], ["C", "2i", 0.4111, 0.4318, 0.7469], ["C", "2i", 0.4808, 0.4214, 0.2238], ["C", "2i", 0.4949, 0.339, 0.8167], ["O", "2i", 0.0206, 0.1562, 0.9848], ["O", "2i", 0.2024, 0.1598, 0.1947], ["O", "2i", 0.2024, 0.1515, 0.7607], ["O", "2i", 0.2105, 0.9255, 0.3068], ["O", "2i", 0.2449, 0.8974, 0.8714], ["O", "2i", 0.4995, 0.0924, 0.8302]], "relaxed_in": "r²SCAN+rVV10", "starting_structure": "a measured one from the Crystallography Open Database"}, "ground_state": {"method": "r²SCAN+rVV10", "program": "our DFT code", "energy_above_hull_meV_per_atom": 163, "magnetic_order": "antiferromagnetic"}, "notes_on_the_results": {"notes": ["The basins leave out 3% of the cell, where the density is under 0.001 electrons per bohr³.", "The remaining notes are on the crystal's structure and ground state.", "Its volume ends 5% smaller than in the measured structure from which it began. The calculation leaves out thermal and zero-point expansion."]}, "run_times": {"this_property": ["Our DFT code, r²SCAN+rVV10 single point with Bader charges (64 atoms, 80 k-points, spin-polarised): 3.9 min on 16 vCPUs (AMD EPYC)."]}}